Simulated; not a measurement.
{"formula": "AgF3", "space_group": "P6_122", "property": "band gap", "method": {"name": "HSE06, without phonons or spin–orbit coupling, but for the values that name the coupling", "program": "dft", "known_error": "In our one test on a compound with trivalent Cu, Ag or Au, the mixed-valent AgO, HSE06's gap was a few tenths of an eV narrower than the measured one, though it often overstates other metals' gaps between d levels."}, "values": {"band_gap_eV": 2.05, "gap_type": "indirect", "valence_top_at": "Γ", "conduction_bottom_at": "M", "least_direct_gap_eV": 2.29, "least_direct_gap_at": "M", "band_gap_with_spin_orbit_eV": 2.04}, "structure": {"cell": {"a": 5.032, "c": 15.417}, "sites": [["Ag", "6b", 0.2792, 0.5584, 0.25], ["F", "6a", 0.2316, 0, 0], ["F", "12c", 0.1315, 0.4615, 0.6634]], "relaxed_in": "r²SCAN", "starting_structure": "a calculated one from the Materials Project"}, "ground_state": {"method": "r²SCAN", "program": "dft", "energy_above_hull_meV_per_atom": 0, "band_gap_eV": 0.68, "magnetic_order": "none"}, "notes_on_the_results": {"notes": ["The gap with spin–orbit coupling is HSE06's, less the 0.01 eV that the coupling takes from the gap in r²SCAN on this structure.", "In hindsight, the test on AgO probably shows no error of HSE06's."]}, "run_times": {"this_property": ["HSE06 single point with band energies (24 atoms, 54 k-points, bands at 3 k-points): 94 s on 16 vCPUs (AMD EPYC).", "r²SCAN+SOC single point with band energies (24 atoms, 54 k-points, with a search for the band edges over many further k-points): 68 s on 16 vCPUs (AMD EPYC).", "Together these used 43 vCPU-minutes.", "Of these, the runs added for a study of the band edges with spin–orbit coupling (methods run: r²SCAN+SOC) used 18 vCPU-minutes.", "A calculation may also rest on runs that weren't added for it."]}}